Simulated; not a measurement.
{"formula": "C30H24CdN4O8", "space_group": "P-1", "property": "Bader charges", "method": {"name": "r²SCAN+rVV10, with Bader's analysis of the density", "program": "our DFT code", "known_error": "In our tests on over 100 crystals, our DFT code's and VASP's mean charges of an element differed by 0.01 e in the median, and by about 0.3 e at most, in perchlorates, where our DFT code's match a calculation with all the electrons."}, "notes": ["Sites are numbered by element in the order of the structure's list, and are given only where an element's atoms differ by 0.05 e or more.", "A Bader charge is not an oxidation state: in a salt it's usually smaller, and in an alloy it also counts how the atoms share the space.", "Our own script averages the atoms' charges, and gives any maximum of the density on a bond between two like atoms of a non-metal or metalloid to those atoms.", "The remaining notes are on the crystal's structure and ground state.", "The gap in r²SCAN+rVV10 is typically 20 to 30% too narrow, by our tests."], "structure": {"cell": {"a": 8.487, "b": 9.474, "c": 9.407, "alpha": 103.8, "beta": 103.28, "gamma": 108.87}, "sites": [["N", "2i", 0.0119, 0.8121, 0.8019], ["N", "2i", 0.1823, 0.9209, 0.4689], ["H", "2i", 0.0652, 0.7286, 0.1784], ["H", "2i", 0.0662, 0.9181, 0.4028], ["H", "2i", 0.1742, 0.1632, 0.3626], ["H", "2i", 0.1931, 0.1882, 0.8497], ["H", "2i", 0.1934, 0.3782, 0.579], ["H", "2i", 0.179, 0.5277, 0.0798], ["H", "2i", 0.2053, 0.5576, 0.747], ["H", "2i", 0.2012, 0.7732, 0.9493], ["H", "2i", 0.2868, 0.2427, 0.0314], ["H", "2i", 0.4194, 0.4955, 0.2566], ["H", "2i", 0.4435, 0.0875, 0.8413], ["H", "2i", 0.4552, 0.3391, 0.4656], ["Cd", "1a", 0, 0, 0], ["C", "2i", 0.0025, 0.565, 0.5631], ["C", "2i", 0.0947, 0.2306, 0.3435], ["C", "2i", 0.1043, 0.3522, 0.4647], ["C", "2i", 0.1149, 0.612, 0.7154], ["C", "2i", 0.1153, 0.7343, 0.8302], ["C", "2i", 0.1712, 0.7143, 0.255], ["C", "2i", 0.2359, 0.6036, 0.2007], ["C", "2i", 0.2455, 0.0197, 0.6193], ["C", "2i", 0.2451, 0.8107, 0.4116], ["C", "2i", 0.3724, 0.585, 0.3005], ["C", "2i", 0.3829, 0.794, 0.5141], ["C", "2i", 0.3905, 0.008, 0.7219], ["C", "2i", 0.4058, 0.1222, 0.2116], ["C", "2i", 0.4434, 0.6781, 0.4553], ["C", "2i", 0.4532, 0.8965, 0.6728], ["O", "2i", 0.1756, 0.221, 0.9506], ["O", "2i", 0.1737, 0.1123, 0.6604], ["O", "2i", 0.2546, 0.0105, 0.1611], ["O", "2i", 0.4513, 0.2449, 0.1764]], "relaxed_in": "r²SCAN+rVV10", "starting_structure": "a measured one from the Crystallography Open Database"}, "values": {"mean_charges_e": {"N": -1.34, "H": 0.21, "Cd": 1.35, "C": 0.3, "O": -1.26}, "charges_of_unlike_sites_e": {"H1": 0.1, "H2": 0.51, "H3": 0.09, "H4": 0.63, "H5": 0.08, "H6": 0.06, "H7": 0.09, "H8": 0.1, "H9": 0.63, "H10": 0.08, "H11": 0.08, "H12": 0.06, "C1": 0.0, "C2": 0.55, "C3": -0.01, "C4": 0.0, "C5": 0.54, "C6": 0.0, "C7": -0.03, "C8": 1.4, "C9": 0.43, "C10": -0.03, "C11": 0.01, "C12": -0.01, "C13": 1.78, "C14": -0.04, "C15": -0.04}, "mean_basin_volumes_Å3": {"N": 13.1, "H": 5.4, "Cd": 14.9, "C": 9.5, "O": 17.5}}, "ground_state": {"method": "r²SCAN+rVV10", "program": "our DFT code", "energy_above_hull_meV_per_atom": 167, "magnetic_order": "none"}, "notes_on_the_results": {"notes": ["The basins leave out 5% of the cell, where the density is under 0.001 electrons per bohr³."]}, "run_times": {"this_property": ["Our DFT code, r²SCAN+rVV10 single point with Bader charges (67 atoms, 80 k-points): 46 s on 16 vCPUs (AMD EPYC)."]}}